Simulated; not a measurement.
{"formula": "PbY2O5", "space_group": "Pbam", "property": "relaxed structure and formation energy", "method": {"name": "r²SCAN", "program": "dft", "known_error": "On oxides and halides in our tests, it missed measured formation enthalpies by 0.07 eV per atom and volumes by 1% on average. Its competing phases and elements may have used any of our builds. Put on one zero, their energies agreed within 0.13 meV per atom in nine of ten, but about one magnetic run in fifty ended in another state."}, "notes": ["A learned potential took the relaxation's first steps, and DFT finished it. No distortion of lower symmetry was looked for, except any that an order of spins or orbitals brings, so the crystal may be unstable against one.", "The values with spin–orbit coupling rest on a further run, with no atom moved. All the others leave it out. In our tests on four compounds of Pb, formation energies lay 0.12 eV per atom below measured enthalpies on average without the coupling, and 0.03 below with it.", "The hull is built from a list of measured and predicted phases of these elements, in the same method. Most of those were relaxed by a learned potential and then loosely by DFT, which in a few left the potential's cell as it was.", "In our tests the cohesive energies of 22 transition metals missed by 0.4 eV per atom on average, and a compound carries its elements' errors in proportion.", "Without spin–orbit coupling, which lowers free atoms of Tl, Pb, Bi and Po, the cohesive energy is too high.", "A label such as O1 counts that element's sites, in the structure's order.", "The formation energy is relative to fcc Pb, hcp Y (ferromagnetic in r²SCAN, unlike the real metal; the moments lower that metal by about 40 meV per Y atom) and O₂ molecules.", "Our list of phases has no other structure of this formula, so none was compared.", "The gap in r²SCAN is typically 20 to 30% too narrow, by our tests."], "structure": {"cell": {"a": 6.241, "b": 9.63, "c": 3.306}, "sites": [["Pb", "2a", 0, 0, 0], ["Y", "4h", 0.0255, 0.3312, 0.5], ["O", "2c", 0, 0.5, 0], ["O", "4g", 0.1753, 0.8016, 0], ["O", "4h", 0.1655, 0.0991, 0.5]], "relaxed_in": "r²SCAN", "before_relaxation": {"source": "a calculated one from the Alexandria database", "space_group": "Pbam", "cell": {"a": 6.322, "b": 9.738, "c": 3.339}, "sites": [["Pb", "2a", 0, 0, 0], ["Y", "4h", 0.0236, 0.331, 0.5], ["O", "2c", 0, 0.5, 0], ["O", "4g", 0.1765, 0.8013, 0], ["O", "4h", 0.1647, 0.101, 0.5]]}}, "values": {"formation_energy_eV_per_atom": -2.78, "energy_above_hull_meV_per_atom": 25, "cohesive_energy_eV_per_atom": 5.94, "band_gap_eV": 1.49, "gap_is_direct": false, "least_direct_gap_eV": 1.6, "density_g_per_cm3": 7.77, "volume_Å3_per_atom": 12.42, "magnetic_order": "none", "formation_energy_with_spin_orbit_eV_per_atom": -2.749, "band_gap_with_spin_orbit_eV": 1.51, "least_direct_gap_with_spin_orbit_eV": 1.63, "dimensions_of_bonding": 3, "is_polar": false, "nearest_neighbours_Å": {"Pb–O": 2.17, "Y–O": 2.32}, "neighbours": {"Pb": "6 O (4 at 2.17 and 2 at 2.20 Å) [PbO₆ octahedron, angles 81 to 99°]", "Y": "8 O at 2.32 to 2.51 Å [1 more O at 3.22 Å]", "O1": "4 Y at 2.32 Å", "O2": "1 Pb at 2.20 Å and 4 Y (2 at 2.44 and 2 at 2.51 Å)", "O3": "2 Pb at 2.17 Å and 2 Y at 2.34 and 2.40 Å"}, "shortest_distances_of_other_pairs_Å": {"Y–Y": 3.27, "Pb–Pb": 3.31, "Pb–Y": 3.6}, "lowest_mixture_of_other_formulas": [{"formula": "Pb2Y2O7", "space_group": "Fd-3m", "share_of_atoms": 0.688, "formation_energy_eV_per_atom": -2.32, "structure_is_from": "the Materials Project"}, {"formula": "Y2O3", "space_group": "Ia-3", "share_of_atoms": 0.312, "formation_energy_eV_per_atom": -3.871, "structure_is_from": "the Materials Project"}], "energy_above_that_mixture_meV_per_atom": 25}, "notes_on_the_results": {"notes": ["Through its 6 O, Pb shares edges with 2 Pb and 4 Y, and corners with 8 Y. Through its 8 O, Y shares faces with 4 Y, edges with 2 Pb and 1 Y, and corners with 4 Pb and 6 Y.", "No moments survive from a start with parallel spins.", "The band gap is indirect, from the zone-boundary point k = (0.5, 0.5, 0) to Γ. The least direct gap lies at Γ. Here k is in the reciprocal axes of the conventional cell."]}, "run_times": {"relaxation_and_ground_state": ["The learned potential PET-MAD, first guess at the structure, which DFT may not use (16 atoms): 10 s on 4 vCPUs (AMD EPYC).", "r²SCAN single point, 3 runs (16 atoms): from 11 s (30 k-points) to 23 s (192 k-points) on 4 vCPUs (Intel Xeon), summing to 52 s.", "r²SCAN relaxation (16 atoms, 48 k-points, 5 steps): 23 s on 4 vCPUs (Intel Xeon).", "r²SCAN single point with band energies (16 atoms, 48 k-points, bands at 91 k-points): 5 s on 16 vCPUs (AMD EPYC).", "r²SCAN single point with band energies, 2 runs (16 atoms, 48 k-points): 13 s (bands at 15 k-points) and 13 s (bands at 7 k-points) on 4 vCPUs (Intel Xeon).", "r²SCAN+SOC single point with band energies (16 atoms, 30 k-points, bands at 13 k-points): 9 s on 16 vCPUs (Intel Xeon).", "Together these used 11 vCPU-minutes."]}}